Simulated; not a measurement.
{"formula": "Ca3PdAl3Si2", "space_group": "P-62m", "property": "plasma frequency and Fermi velocity", "method": {"name": "r²SCAN", "program": "The DFT code and BoltzTraP2 26.3.1", "known_error": "In our tests on 28 metals, its plasma frequencies missed the measured ones by 13% in the median and were mostly too high, most of all in the magnets Fe and FeSn, at 1.7 and 2.6 times the measured."}, "notes": ["BoltzTraP2 interpolated the bands from 112 irreducible k-points. The sums over the Fermi surface are at 300 K, without spin–orbit coupling. The plasma frequency is Drude's, unscreened. All electrons are taken to have one mean free path λ, which isn't calculated. Correlations that make electrons heavier are left out."], "values": {"plasma_frequency_eV": 3.37, "rms_fermi_velocity_1e5_m_per_s": 4.88, "resistivity_times_mean_free_path_1e-16_ohm_m2": 24.1, "lowest_plasma_frequency_eV": 2.82, "highest_plasma_frequency_eV": 3.61, "resistivity_times_mean_free_path_along_best_axis_1e-16_ohm_m2": 22.3, "resistivity_times_mean_free_path_along_worst_axis_1e-16_ohm_m2": 28.7}, "structure": {"cell": {"a": 6.881, "c": 4.4}, "sites": [["Ca", "3f", 0.4248, 0, 0], ["Pd", "1a", 0, 0, 0], ["Al", "3g", 0.7645, 0, 0.5], ["Si", "2d", "1/3", "2/3", 0.5]], "relaxed_in": "r²SCAN", "starting_structure": "a calculated one from the Open Quantum Materials Database"}, "ground_state": {"method": "r²SCAN", "program": "dft", "energy_above_hull_meV_per_atom": 12, "magnetic_order": "none"}, "notes_on_the_results": {"notes": ["The plasma frequency is 3.61 eV in the ab plane and 2.82 along c, with a root mean square of 3.37. On their own k-mesh, these sums have 0.36 states per eV and atom at the Fermi level.", "The resistivity times λ is 22.3 × 10⁻¹⁶ Ω m² in the ab plane and 28.7 along c, with a harmonic mean of 24.1."]}, "run_times": {"this_property": ["r²SCAN single point with band energies, 2 runs (9 atoms, 324 k-points): 18 s (bands at 48 k-points) and 19 s (bands at 112 k-points) on 4 vCPUs (AMD EPYC).", "r²SCAN single point with band energies (9 atoms, 324 k-points, bands at 320 k-points): 14 s on 16 vCPUs (AMD EPYC).", "BoltzTraP2, band interpolation and Boltzmann transport, 2 runs (9 atoms, 3 bands): 6 s (48 irreducible k-points) and 6 s (112 irreducible k-points) on 4 vCPUs (AMD EPYC).", "Together these used 7.0 vCPU-minutes."]}}